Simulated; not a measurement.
{"material": "amorphous SiO₂/largely crystalline HfO₂ with an oxide layer of Tm, at 10.9×10¹⁴ cations/cm²", "family": "thinner and thicker dipole layers between amorphous silica and largely crystalline hafnia", "design": {"dopant": "Tm", "codopant": null, "share": 50, "cations": 12}, "added_cations_1e14_per_cm2": {"Tm": 10.88}, "method": "Learned potentials made this structure. NEP89 quenched the two films, and PET-MAD relaxed them, and then, with every mass set to 25 u, melted the middle of the stack at 5000 K, held it at 3200 K for 4.5 ps, cooled it to 1400 K in 9 ps and then to 100 K, and relaxed it. r²SCAN in our DFT code at 500 eV (PAW, Γ point, dipole correction) then relaxed it for up to 12 steps, towards 0.12 eV/Å. Atoms tagged 0 stayed where the potentials put them, and those tagged 2 moved as one body. The undoped stacks' and crystalline oxides' values were calculated beforehand in our DFT code, with the same PAW files. A threshold shift is the vacuum step of a blank, which is the same stack with a layer of HfO₂, less this stack's. The learned potential is poor for open 4f shells, so it melted Lu in place of Tm, and only the DFT relaxation tells the two apart. There Tm is trivalent, with its 4f electrons held in the core, so their levels are left out of the gap. The blank's layer has as many cations as this one. What HSE06 adds to the blank is taken from a blank with eight. No cell was tested for whether bonds still join the silica to the hafnia.", "check_against_measurements": "At this dose the method failed its check. With La, Al and Y, mean shifts from the blank were 0.37 V off, where predicting no shift gives 0.29, though the three came out in the measured order. From the stack with no layer, which wasn't the check's zero, they were 0.20 V off. The measured values were interpolated or scaled from other doses, and the other elements and quantities are unchecked at this one. No measured shift was compared for Tm.", "limits": "There is no silicon channel, gate metal or fixed charge, and the layer was put at the interface by hand. The potentials have no explicit long-range electrostatics. PET-MAD's energies favour large dipoles more than r²SCAN's do, so it probably exaggerates differences between layers. The slab's free faces can set its gap. The melt's height is fixed by an assumed volume for each oxide, which the added thickness mostly repeats.", "note": "This is one small glass. Its step scatters from glass to glass by 0.6 to 1.2 V, depending on the layer, so only the mean of many is a prediction. A state's shares are as our DFT code divides it among the atoms, and another division would give other shares.", "caution": "Some of these results are doubtful; see the notes after them.", "zero_of_the_shifts": "The blank only adds HfO₂ to HfO₂, which should shift nothing, yet its vacuum step lies 0.41 ± 0.05 V from that of the stack with no layer, for an unknown cause. So the zero of these shifts is unsure by about that much, and those from the blank were mostly more negative than the measured ones. This layer's mean shift is negative from the blank and positive from the stack with no layer, so the calculation doesn't show which way it moves a threshold.", "threshold_shift_of_all_cells_V": {"mean": -0.392, "standard_error": 0.08, "cells": 128, "mean_from_the_stack_with_no_layer": 0.018}, "r2SCAN": {"vacuum_step_hafnia_less_silica_eV": -0.169, "slab_gap_eV": 3.995, "highest_filled_state_shares": {"O": 0.95, "Si": 0.0, "Hf": 0.04, "Tm": 0.0}, "lowest_empty_state_shares": {"O": 0.45, "Si": 0.02, "Hf": 0.5, "Tm": 0.04}, "threshold_shift_V": -2.622, "largest_force_left_eV_per_angstrom": 0.181, "dopants": {"Tm": {"effective_coordination_number": 5.19, "oxygen_bond_angstrom": 2.221, "share_of_its_oxygens_on_Si": 0.43, "share_of_its_oxygens_on_Hf": 0.59}}, "Si_O_Si_bridges": 40, "oxygens_on_one_Si": 16, "O_O_bonds": 0}, "structure_from_the_learned_potentials": {"cell_angstrom": [10.5, 10.5, 30.0], "elements": "O O O O O O Si O O O O Si O Si O O O O O O Si Si O O O Si O O Si Si O O Si O O O Si Si O O O Si O Si O Si O O O O O Si Si Si O O Si Si O Si O Si O Si O O O Si O O O Si O Hf Hf O O Hf O Hf Hf O O Hf O O Hf O O O O O Hf Hf Hf O O O O O O Hf O Hf O O O Hf O Hf O Hf Hf Hf O O Hf O O O O O O Hf O O O O O O O O Hf O O O Hf Hf O O Hf Hf O O O O O O O Tm O Tm O Tm Tm Tm O Tm Tm O O Tm Tm O O O O O O Tm O Tm Tm O", "tags": "011100101001001010101011100101000010110010110100011001110010010011011101122211221122222221111111222122221222111221111121211112221121122121222111111111111111111111111111111111", "positions_angstrom": [[5.513, 0.102, 5.381], [9.363, 0.875, 9.693], [1.482, 7.459, 10.859], [6.407, 7.132, 10.067], [1.048, 9.253, 6.145], [4.401, 6.578, 8.27], [4.332, 3.55, 9.506], [0.268, 1.223, 5.34], [8.328, 0.132, 11.88], [9.171, 1.807, 7.326], [7.974, 6.078, 5.212], [4.618, 2.054, 12.081], [6.774, 4.021, 6.19], [9.333, 6.546, 7.954], [4.125, 6.04, 16.684], [2.059, 8.61, 8.458], [8.343, 7.563, 11.867], [5.366, 3.629, 8.272], [9.058, 6.583, 9.605], [2.837, 3.448, 8.832], [5.12, 7.666, 9.212], [8.251, 4.642, 5.991], [4.242, 4.782, 10.599], [8.19, 4.009, 14.668], [4.162, 4.435, 19.115], [6.03, 10.327, 8.395], [4.247, 4.987, 6.227], [6.602, 0.322, 9.827], [10.263, 1.562, 8.479], [2.376, 8.509, 10.062], [8.074, 7.434, 7.399], [4.642, 2.486, 5.973], [9.298, 1.867, 5.706], [9.106, 3.44, 5.269], [2.31, 9.658, 13.505], [2.879, 0.58, 5.88], [7.475, 7.299, 13.28], [3.249, 4.641, 11.903], [4.71, 0.629, 7.855], [7.489, 8.835, 5.285], [3.815, 0.654, 12.332], [4.408, 0.924, 6.265], [1.752, 4.28, 11.2], [2.21, 0.117, 12.212], [7.22, 0.104, 7.342], [9.928, 1.434, 15.305], [5.75, 8.758, 8.158], [9.016, 5.047, 7.38], [2.831, 7.26, 6.324], [1.123, 1.27, 12.254], [2.118, 9.95, 10.74], [1.318, 0.357, 6.261], [1.547, 7.996, 7.051], [1.45, 3.932, 9.543], [3.216, 5.822, 12.931], [0.687, 5.261, 9.198], [7.268, 7.373, 5.966], [4.265, 6.544, 6.648], [8.355, 8.998, 9.706], [5.257, 3.793, 6.659], [1.049, 0.831, 7.798], [8.435, 4.677, 13.233], [5.643, 7.14, 6.005], [7.098, 10.354, 5.73], [4.718, 2.306, 10.481], [4.006, 8.254, 10.213], [0.276, 7.023, 7.334], [8.136, 10.477, 10.311], [7.127, 5.726, 13.079], [0.383, 2.727, 9.414], [8.124, 0.929, 5.068], [7.934, 7.581, 10.305], [3.55, 1.844, 20.014], [0.408, 1.826, 24.501], [0.408, 7.081, 24.499], [5.661, 2.979, 24.923], [7.932, 6.872, 19.656], [4.892, 4.264, 17.202], [9.162, 8.23, 24.924], [9.159, 9.666, 23.395], [9.655, 10.379, 17.68], [9.023, 9.826, 21.325], [2.153, 8.228, 24.925], [7.408, 7.082, 24.504], [7.408, 0.577, 22.915], [3.907, 0.576, 22.913], [2.158, 4.415, 23.403], [5.659, 8.23, 24.932], [9.159, 5.788, 24.873], [5.511, 4.499, 21.277], [5.447, 2.247, 17.97], [0.604, 2.336, 14.785], [8.29, 4.753, 19.526], [3.691, 5.602, 20.67], [6.73, 7.478, 21.133], [2.53, 6.792, 19.498], [7.412, 3.303, 23.108], [3.908, 5.828, 22.918], [0.411, 5.819, 22.92], [5.894, 8.401, 17.706], [0.41, 3.294, 23.11], [3.908, 7.079, 24.504], [5.655, 0.539, 24.869], [2.157, 9.664, 23.394], [5.798, 1.255, 20.929], [0.408, 8.543, 23.101], [2.161, 5.786, 24.874], [5.66, 4.419, 23.398], [10.238, 10.256, 15.335], [4.113, 0.06, 20.732], [7.99, 0.286, 18.929], [5.658, 9.667, 23.4], [9.162, 4.417, 23.402], [7.85, 1.03, 20.809], [3.196, 0.743, 15.518], [9.121, 4.507, 21.3], [1.822, 9.519, 15.626], [5.808, 9.298, 21.27], [2.156, 2.976, 24.931], [1.078, 1.52, 19.424], [3.909, 3.302, 23.113], [3.627, 3.237, 12.707], [2.179, 4.419, 21.291], [5.376, 2.942, 19.933], [1.263, 0.22, 17.239], [9.157, 0.536, 24.868], [3.909, 8.55, 23.115], [0.408, 0.57, 22.916], [9.25, 1.66, 16.763], [9.66, 1.796, 20.962], [7.407, 5.829, 22.92], [10.155, 4.798, 18.964], [2.714, 1.347, 18.128], [9.159, 2.978, 24.928], [5.656, 5.788, 24.872], [1.821, 8.102, 17.195], [7.409, 1.833, 24.497], [0.364, 0.093, 20.728], [7.407, 8.55, 23.113], [2.157, 0.534, 24.866], [3.907, 1.829, 24.499], [10.374, 6.246, 15.162], [2.225, 9.896, 21.231], [9.661, 6.711, 17.001], [1.495, 5.079, 15.306], [8.483, 7.502, 14.566], [5.116, 7.032, 20.255], [8.706, 1.356, 14.183], [7.442, 2.937, 19.827], [0.163, 5.987, 11.155], [10.488, 9.223, 19.19], [2.617, 2.923, 15.103], [8.728, 3.696, 11.984], [0.442, 3.496, 20.515], [7.519, 7.131, 17.409], [2.991, 6.571, 14.897], [6.788, 5.069, 17.818], [6.697, 2.48, 14.822], [6.228, 10.494, 17.636], [8.224, 9.296, 16.797], [9.835, 5.59, 13.24], [9.626, 1.788, 12.192], [3.839, 7.802, 17.971], [4.017, 10.146, 18.693], [6.425, 8.517, 13.558], [6.304, 0.331, 15.451], [4.896, 3.494, 15.357], [1.076, 7.686, 14.737], [3.72, 8.58, 15.501], [0.588, 7.156, 18.627], [2.876, 3.059, 17.176], [8.065, 9.72, 14.677], [4.579, 10.042, 14.253], [5.926, 1.903, 12.969]]}, "structure_after_r2SCAN": {"cell_angstrom": [10.5, 10.5, 30.0], "elements": "O O O O O O Si O O O O Si O Si O O O O O O Si Si O O O Si O O Si Si O O Si O O O Si Si O O O Si O Si O Si O O O O O Si Si Si O O Si Si O Si O Si O Si O O O Si O O O Si O Hf Hf O O Hf O Hf Hf O O Hf O O Hf O O O O O Hf Hf Hf O O O O O O Hf O Hf O O O Hf O Hf O Hf Hf Hf O O Hf O O O O O O Hf O O O O O O O O Hf O O O Hf Hf O O Hf Hf O O O O O O O Tm O Tm O Tm Tm Tm O Tm Tm O O Tm Tm O O O O O O Tm O Tm Tm O", "tags": "011100101001001010101011100101000010110010110100011001110010010011011101122211221122222221111111222122221222111221111121211112221121122121222111111111111111111111111111111111", "positions_angstrom": [[5.513, 0.102, 5.381], [9.357, 0.882, 9.694], [1.468, 7.517, 10.846], [6.422, 7.139, 10.064], [1.048, 9.253, 6.145], [4.401, 6.578, 8.27], [4.34, 3.58, 9.488], [0.268, 1.223, 5.34], [8.383, 0.075, 11.883], [9.171, 1.807, 7.326], [7.974, 6.078, 5.212], [4.683, 2.124, 12.045], [6.774, 4.021, 6.19], [9.333, 6.546, 7.954], [4.446, 6.238, 16.373], [2.059, 8.61, 8.458], [8.427, 7.53, 11.837], [5.366, 3.629, 8.272], [9.053, 6.565, 9.584], [2.837, 3.448, 8.832], [5.125, 7.664, 9.215], [8.251, 4.642, 5.991], [4.242, 4.857, 10.503], [8.161, 4.013, 14.584], [4.477, 4.514, 18.737], [6.03, 10.327, 8.395], [4.247, 4.987, 6.227], [6.615, 0.29, 9.835], [10.263, 1.562, 8.479], [2.39, 8.533, 10.047], [8.074, 7.434, 7.399], [4.642, 2.486, 5.973], [9.298, 1.867, 5.706], [9.106, 3.44, 5.269], [2.336, 9.761, 13.316], [2.879, 0.58, 5.88], [7.465, 7.256, 13.205], [3.268, 4.708, 11.805], [4.71, 0.629, 7.855], [7.489, 8.835, 5.285], [3.837, 0.742, 12.153], [4.408, 0.924, 6.265], [1.76, 4.313, 11.162], [2.246, 0.228, 12.041], [7.22, 0.104, 7.342], [10.036, 1.497, 15.095], [5.75, 8.758, 8.158], [9.016, 5.047, 7.38], [2.831, 7.26, 6.324], [1.184, 1.396, 12.037], [2.147, 10.02, 10.597], [1.318, 0.357, 6.261], [1.547, 7.996, 7.051], [1.445, 3.947, 9.523], [3.253, 5.94, 12.754], [0.695, 5.279, 9.165], [7.268, 7.373, 5.966], [4.265, 6.544, 6.648], [8.387, 8.983, 9.687], [5.257, 3.793, 6.659], [1.049, 0.831, 7.798], [8.408, 4.654, 13.15], [5.643, 7.14, 6.005], [7.098, 10.354, 5.73], [4.858, 2.395, 10.461], [4.011, 8.246, 10.213], [0.276, 7.023, 7.334], [8.151, 10.449, 10.312], [7.111, 5.7, 12.939], [0.364, 2.749, 9.391], [8.124, 0.929, 5.068], [7.953, 7.57, 10.293], [3.897, 1.899, 19.509], [0.695, 1.785, 24.12], [0.696, 7.04, 24.118], [5.948, 2.938, 24.542], [8.356, 6.878, 19.228], [5.149, 4.461, 16.864], [9.449, 8.19, 24.543], [9.446, 9.625, 23.014], [9.825, 10.347, 17.398], [9.241, 9.747, 20.953], [2.441, 8.188, 24.544], [7.695, 7.042, 24.123], [7.695, 0.536, 22.534], [4.195, 0.536, 22.532], [2.446, 4.374, 23.022], [5.946, 8.189, 24.551], [9.446, 5.748, 24.492], [5.736, 4.339, 20.912], [5.908, 2.371, 17.338], [0.673, 2.428, 14.532], [8.651, 4.791, 19.136], [4.041, 5.612, 20.362], [7.245, 7.727, 20.682], [2.915, 6.891, 19.217], [7.699, 3.262, 22.727], [4.196, 5.787, 22.536], [0.699, 5.779, 22.539], [6.179, 8.371, 17.618], [0.697, 3.253, 22.729], [4.195, 7.038, 24.123], [5.943, 0.498, 24.488], [2.445, 9.623, 23.013], [6.076, 1.363, 20.539], [0.696, 8.503, 22.72], [2.448, 5.746, 24.493], [5.947, 4.378, 23.017], [10.36, 10.324, 15.029], [4.392, 0.173, 20.378], [8.226, 0.247, 18.658], [5.945, 9.626, 23.019], [9.449, 4.376, 23.021], [8.114, 1.065, 20.494], [3.337, 0.841, 15.364], [9.426, 4.477, 20.907], [1.924, 9.539, 15.363], [6.097, 9.424, 20.846], [2.444, 2.935, 24.55], [1.385, 1.48, 19.129], [4.196, 3.261, 22.732], [3.677, 3.318, 12.606], [2.499, 4.423, 20.917], [5.735, 2.988, 19.441], [1.394, 0.2, 16.949], [9.445, 0.495, 24.487], [4.197, 8.51, 22.734], [0.695, 0.529, 22.535], [9.435, 1.682, 16.584], [9.941, 1.748, 20.63], [7.695, 5.788, 22.539], [10.537, 4.797, 18.615], [2.927, 1.337, 17.721], [9.446, 2.937, 24.547], [5.944, 5.747, 24.491], [2.008, 8.024, 16.863], [7.696, 1.792, 24.116], [0.641, 0.056, 20.38], [7.695, 8.51, 22.732], [2.444, 0.493, 24.485], [4.195, 1.788, 24.118], [10.54, 6.245, 14.982], [2.525, 9.915, 20.853], [9.899, 6.738, 16.787], [1.675, 5.131, 15.134], [8.41, 7.416, 14.542], [5.631, 6.913, 20.245], [8.754, 1.447, 14.049], [7.781, 2.958, 19.408], [0.156, 6.024, 11.13], [10.736, 9.198, 18.863], [2.719, 3.056, 14.902], [8.706, 3.721, 11.868], [0.765, 3.456, 20.17], [7.752, 7.152, 16.951], [3.137, 6.674, 14.724], [7.05, 5.103, 17.443], [6.716, 2.468, 14.974], [6.48, 10.443, 17.394], [8.381, 9.34, 16.478], [9.828, 5.546, 13.165], [9.665, 1.851, 12.076], [4.061, 7.95, 17.669], [4.283, 10.182, 18.301], [6.458, 8.516, 13.345], [6.444, 0.25, 15.233], [4.941, 3.695, 15.033], [1.145, 7.715, 14.45], [3.859, 8.691, 15.254], [0.856, 7.108, 18.399], [3.042, 3.12, 16.953], [8.179, 9.781, 14.336], [4.706, 10.182, 14.03], [5.885, 1.837, 13.038]]}, "notes_on_the_results": {"known_limit": "Where our DFT code holds a lanthanide's 4f shell in the core, it uses pslibrary's PAW files with an added f projector. That projector was set by agreement with VASP, so a repeat in VASP isn't wholly independent. "}, "run_times": ["melt and quench of 2 cells with the learned potential PET-MAD, 64 runs (174 atoms): 3,238 to 5,021 s each on 4 vCPUs (AMD EPYC).", "r²SCAN relaxation in our DFT code, 128 runs (174 atoms): 156 to 1,093 s each on 16 vCPUs (AMD EPYC, Intel Xeon).", "HSE06 single point in our DFT code, 4 runs (174 atoms): 609 to 1,750 s each on 16 vCPUs (AMD EPYC, Intel Xeon)."]}